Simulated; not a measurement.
{"film": "Rh", "face": "Rh(111)", "precursor": "Rh(CH2CHCHCH2)Cp", "co_reactants": ["(CH3)3CNH2"], "abbreviations": {"CpH": "cyclopentadiene, C5H6", "Cp": "cyclopentadienyl, C5H5"}, "about": "A calculated cycle of thermal atomic layer deposition (ALD), in growth on one face of the film itself, so it says nothing of nucleation on another material. Its values are calculated, and use a measurement only where they say so. The precursor and the process may never have been tried, and volatility wasn't calculated. * marks an adsorbed species, (g) a gas and (s) a solid. Formulas show which atoms are joined, and no multiple bonds.", "caveat": "In rev-vdW-DF2's tests of this slab with Cl, CO and an adatom, a finer k-mesh than the energies' moved an energy of adsorption by up to 0.01 eV (0.6%), a wider cell (where the site was the same) by 0.04 eV (2.1%), and more held layers by 0.06 eV (3.0%), where the percentages are of those energies' mean size. The clean slab has no moment in rev-vdW-DF2, but r²SCAN+rVV10 has a magnetic state that is 3 meV an atom lower, which isn't used.", "series": ["Thermal ALD on Rh(111) with (CH3)3CNH2, in which the metal's precursor changes", "Thermal ALD on Rh(111) from Rh(CH2CHCHCH2)Cp, in which the co-reactant changes", "Thermal ALD from Rh(CH2CHCHCH2)Cp and (CH3)3CNH2, in which the film or its face changes"], "conditions": "Rh(CH2CHCHCH2)Cp at 10 Pa for 2 s, then (CH3)3CNH2 at 100 Pa for 10 s, each followed by 5 s in vacuum.", "method": {"slab": "The slab was cut from the crystal at rev-vdW-DF2's lattice (a = 3.811 Å), and is 6.6 Å thick, with its lowest 50% of atoms held.", "dft": "Plane-wave PAW DFT in our DFT code. Each adsorbed fragment and each step was calculated alone on a slab about 11 to 14 Å wide. Learned potentials proposed poses and paths, and rev-vdW-DF2 gave the structures and the adsorbates' harmonic vibrations. r²SCAN+rVV10, optB88-vdW and RPBE are single points on those. optB88-vdW is close kin to rev-vdW-DF2, so their agreement shows little. RPBE has no dispersion, and can leave a molecule unbound on those structures, which acts as a false barrier to its landing, so its kinetics means little for bulky precursors.", "network": "The steps were listed by rule: the loss of each ligand, the scissions of small fragments, chosen transfers of H and of ligands, and the ways to volatile products. A step outside that list may be faster. A metal complex or silane that any of our cycles doses is taken only in the pose in which it lands, even where a step makes it on the face. Some have a form that is lower by 0.2 to about 2 eV, so such a step can be far too slow. A larger ligand breaks down only by the one or two routes that a rough search with the learned potential PET-MAD found easiest, and takes H in one order. That choice matters: for one Ru precursor, adding other cycles' carbon fragments cut the growth 7 to 600 times, and the precursor's own deposition thousands of times.", "rates": "Harmonic transition-state theory, on the adsorbates' own modes less a saddle's lowest, with those under 50 cm⁻¹ raised to that, and ideal gases with their full entropy. There's no tunnelling, and equivalent paths count once. Diffusion and a molecule's landing in its adsorbed state are assumed to have no barrier. An atom joins or leaves a solid, with no barrier, as a bare adatom. On a flat face a lone one usually lies well above the solid, so the last ligand may leave more easily at a real step or island. A metal atom can also do so with one of the face's O, as at a kink, and in a further run with one halogen. Either can give etching, which may or may not be real. Where DFT's layers of a compound film's own elements, or of Al or Zn, gather into islands, atoms also pass straight between those and the solids, which can speed etching as well as growth, though a step's values are a lone adatom's. Other atoms first have to leave theirs.", "simulation": "Our own mean-field rate equations, with 15 sites a nm² and nothing fitted to measurements, ran from the clean face for up to 100 cycles. Residues can go on building up for thousands, so even a growth that isn't marked as still changing may later fall, or stop. By-products never return, one with a metal, Si or B but no C or H leaves no faster than its vapour pressure in that functional allows (where it isn't also a reactant, and the calculated solids and 100 Pa of O2 can make it up; RPBE's is often many powers of ten above the others', and can give false etching), and the face keeps its structure. In a cycle, residues stay on top and block the face, and a solid that their chemical potentials favour is only noted. The precursor was also run by itself, on the steps that all its cycles on this face share, and once more with its metal's carbides, nitrides, oxides and phosphides free to grow and one atomic layer of the film within reach. Any carbon of its own can also become graphite, with no barrier, in a third such run, and in no other. In those three its own O, and its N except on a nitride, are crowded as its other fragments are. No other solid has a surface of its own, so the model can miss the growth of an oxide that ends a real window. The cycles ended sooner only where they repeated exactly, or were very slow to integrate. Any others are marked as still changing if their deposit varied by over 5% plus 0.005 atoms a nm² in the last 30, unless they swing. A swing's mean can depend on the time steps. Bare foreign adatoms that are under 1e-20 a site name no solid, unless the face also holds islands of them, or bare carbon chains.", "crowding": "A fragment's binding weakens as in DFT's layers of it, or of one with the same two or more atoms other than H, and steeply beyond the densest, which a small cell can make too sharp for a large ligand. Any other, and NH3, is raised by the layer's spreading pressure times its van der Waals footprint, and if it's volatile by at most its binding. Any attraction in DFT's layers is left out, unless single atoms gather into islands. A gas with a calculated vapour pressure counts as volatile above 1e-4 Pa, a sharp switch that can itself start or stop the growth. Only this cycle's own layers lend their curves, so another cycle on this face may crowd the same fragment differently. A molecule that may lie on top of the layer takes almost no room, so one that evaporates slowly can pile up past a layer. A metal complex's saddle is raised as its reactants are, and any other by the mean of its two sides. There are no hydrogen bonds between unlike species, so NH3 and H2O are hindered too much. In 5678 of our rev-vdW-DF2 calculations of a fragment or a saddle in a layer of another, made after this rule was chosen, the mean rise was 0.52 eV, and 0.80 eV by this rule, whose mean error was 0.50 eV (77% of the rises' mean size). 40% of those layers were of O, CO, Cl or F, and 75% on pure metals. A full layer can jam, since a step's products need their whole size in it, which can give a false lack of growth. Growth can be very sensitive to those sizes: making one residue 7% smaller cut one cycle's a hundredfold, and giving fragments that differ only in H their own sizes, in place of one, moved some onsets by over 200 K, in several functionals alike. The model also assumes that H crowds only H, that bare metal atoms crowd only each other, that a co-reactant's own O, N, halogen, Si, B, Al or Zn species crowd only each other (but for O beside a halide or oxide precursor), and that all the rest crowd each other. In DFT's layers those groups do crowd each other. The assumption stands in for a real layer's defects and for reactions on top of it, so the groups' amounts can add up to more than a real face holds. One further run has a single group. Where a layer was calculated in two cells, and its lone fragment binds more strongly in the wider one than in the narrower, that gain counts as part of the crowding here, also for the fragments that take its curve, and so isn't in the printed steps."}, "checks_against_measurements": ["This model missed our pass mark against published processes (70% of each outcome right, and temperatures within 50 K, better than guessing their median and 75% in order). So did an earlier version, whose cases guided its changes. It ran at its own doses, on flat faces, and is fitted to no case, but wasn't built blind to any. Growth counted, self-limited or not, at any temperature that the paper tried, unless one foreign solid stayed favoured. The figures are rev-vdW-DF2's. Its new cases are too few for a pass. Of 6 processes that grew the metal, it grew it in 3, but all of those are just old cases with one more dose. In 6 that grew an oxide or a nitride, it grew no metal, but nothing else either. For 7 precursors, its temperatures of decomposition were a mean 219 K from the published ones (42% of the absolute temperature; +162 K with its sign), or 120 K (23%; +40 K) if their carbon can become graphite, against 85 K for guessing their median. Many of the published ones are only upper bounds, and one is disputed. On the old cases, which are no test of the changes, it grew the metal in 19 of the 24 that did (RPBE in 4, and rev-vdW-DF2 in 2 if every adsorbate crowds every other), and wrongly in 3 of the 11 that didn't. It was off by 78 K (16%; +58 K) in 18 lowest reported temperatures of growth, against 47 K for guessing, and by 267 K (50%; +255 K) in 8 of decomposition, or 126 K (24%; +37 K) with graphite, against 86 K. Temperatures outside 50 to 650 °C count as those ends, and without graphite 9 of the 15 precursors didn't decompose below 650 °C. Most of the processes that grew the metal burn the ligands of Ru, Rh or Ir, and none confirms the model's growth from a chloride, or of a silicide or an aluminide.", "Against the tabulated enthalpies of 26 whole reactions of 12 precursors (halides, carbonyls and RuO₄), for each molecule of precursor, the mean absolute error was 1.57 eV (47% of the mean size) in rev-vdW-DF2, 1.59 (47%) in r²SCAN+rVV10, 1.94 (57%) in optB88-vdW and 1.76 (52%) in RPBE. Every one was too far uphill in every method, so the methods' spread doesn't show this error. VASP repeated three of them in all but RPBE, and was a further 0.05 to 0.36 eV uphill (2% to 13% of the error). In rev-vdW-DF2, 93 differences between them of over 0.3 eV (5.1 on average) were 15% off, and 95% had the right sign. So rev-vdW-DF2 missed our pass mark (0.5 eV and 15%). For 3 that burn two precursors' ligands, the mean absolute error was 5.53 eV (8.9% of the mean size) in rev-vdW-DF2, 4.46 (7.1%) in r²SCAN+rVV10, 5.67 (9.1%) in optB88-vdW and 4.88 (7.8%) in RPBE. So rev-vdW-DF2 missed our pass mark (the same).", "Against 15 barriers of small molecules on Ru, Rh, Ir and NiAl, derived from measurements (three are those of functionals that match molecular beams, one of them RPBE), the mean absolute error was 0.41 eV (46% of the mean size) in rev-vdW-DF2, 0.50 (55%) in r²SCAN+rVV10, 0.35 (39%) in optB88-vdW and 0.16 (18%) in RPBE. On average rev-vdW-DF2 put the 7 from the gas 0.56 eV (77%) too low, the 5 splittings on the surface 0.29 eV (31%) too low and the 3 recombinations 0.28 eV (22%) too high. In rev-vdW-DF2, 29 differences between them of over 0.2 eV (0.87 on average) were 58% off, and 86% had the right sign. So rev-vdW-DF2 missed our pass mark (0.2 eV and 25%, with differences under 50% off and 85% right in sign). RPBE met it. Trends between faces are barely tested. No measured case had a halogen, a precursor or a large ligand, or was on Mo or a silicide.", "Against 9 binding energies of H, O and small molecules on Ru, Rh and Ir, derived from measurements, the mean absolute error was 0.33 eV (29% of the mean size) in rev-vdW-DF2, 0.49 (43%) in r²SCAN+rVV10, 0.33 (29%) in optB88-vdW and 0.29 (25%) in RPBE. In rev-vdW-DF2, all of them were too strong. RPBE's error is mostly that of NH₃ and two alkanes, which it binds too weakly or not at all. In rev-vdW-DF2, 7 differences between them of over 0.2 eV (0.61 on average) were 25% off, and 100% had the right sign. So rev-vdW-DF2 missed our pass mark (0.2 eV and 25%, with differences under 50% off and 85% right in sign). Trends between faces are barely tested. No measured case had a halogen, a precursor or a large ligand, or was on Mo or a compound."], "this_network": {"fragments": 107, "steps": {"with a saddle": 156, "with an estimated top": 1}, "layers": 14}, "how_steps_are_given": "Each functional's list is the reaction energy and the barrier (electronic, in eV), and log10 of the rate constant per second at 200, 300 and 400 °C. All are for the bare face, and count from reactants that lie apart, so crowding changes them. A rate is the constant times each reactant's coverage, and a landing's is for one site at its dose's pressure. The bonds and the prefactor are rev-vdW-DF2's, and the prefactor goes with the electronic barrier at 300 °C. The lists of fastest steps rank only scissions, chosen transfers and desorption, and not additions or most other reverse steps, which may be faster.", "cycle": {"simulation": "rev-vdW-DF2's at 400 °C", "outcome": "no growth of Rh, with solid C favoured", "route": "A closed route for one unit of film, which doesn't run at any useful rate. It's pieced together from the commonest steps in any of that simulation's cycles, with a preference for taking up a co-reactant and for ordinary by-products. It builds more of a large ligand than it takes up, by running that ligand's breakdown backwards. That is unlikely to be real, as the listed steps can make few other large molecules.", "net": {"reaction": "Rh(CH2CHCHCH2)Cp(g) + 5/11 (CH3)3CNH2(g) → Rh(s) + 57/22 CH2CHCHCH2(g) + 5/11 HCN(g)", "electronic energy, and free energy at 200, 300 and 400 °C with each gas at 1 bar, in eV": {"rev-vdW-DF2": [1.74, 0.12, -0.19, -0.49], "r²SCAN+rVV10": [2.03, 0.42, 0.11, -0.2], "optB88-vdW": [1.51, -0.11, -0.42, -0.72], "RPBE": [1.3, -0.32, -0.63, -0.93]}, "agreement": "The functionals disagree on the sign at 300 °C, where they differ by up to 0.74 eV, or 219% of its mean size.", "by_other_methods": {"about": "Enthalpy at 298 K, partly from measurement. The gases and the solid's free atoms are in each method, in Gaussians, with rev-vdW-DF2's vibrations. The atoms condense by their elements' measured enthalpies of sublimation (CRC Handbook, 2000), and a compound forms from its elements in rev-vdW-DF2. It has no spin–orbit coupling, whose lowering of a heavy atom would put deposition further downhill. No rate or simulation uses it. Against the tabulated enthalpies of 12 reductions of gaseous halides and oxides by H₂, the mean absolute error was 0.46 eV (20% of the mean size) in ωB97M-V, 0.55 (23%) in ωB97M(2) and 0.35 (15%) in CCSD(T). So ωB97M-V missed our pass mark (0.5 eV and 15%). On the 26 reactions by which the slabs' methods were checked, the mean absolute error was 0.72 eV (21% of the mean size) in ωB97M-V, 0.85 (25%) in ωB97M(2) and 0.32 (9.4%) in CCSD(T). On the 3 that burn ligands, the mean absolute error was 1.68 eV (2.7% of the mean size) in ωB97M-V, 1.68 (2.7%) in ωB97M(2) and 0.32 (2.1%) in CCSD(T) (on the 1 that gave a value). No scored case had Rh or Ir.", "enthalpy_at_25_°C_eV": {"CCSD(T)": 1.61, "ωB97M-V": 1.29, "ωB97M(2)": 2.0}}}, "doses": [{"dose": "Rh(CH2CHCHCH2)Cp", "sum": "Rh(CH2CHCHCH2)Cp(g) + 25/11 CCHCHC* → Rh(s) + 57/22 CH2CHCHCH2(g) + 85/22 C2*", "steps": [{"step": "Rh(CH2CHCHCH2)Cp(g) → Rh(CH2CHCHCH2)(Cp)*", "rev-vdW-DF2": [-2.83, 0.0, 3.7, 3.7, 3.7], "r²SCAN+rVV10": [-3.29, 0.0, 3.7, 3.7, 3.7], "optB88-vdW": [-2.8, 0.0, 3.7, 3.7, 3.7], "RPBE": [-0.57, 0.0, 3.7, 3.7, 3.5]}, {"step": "Rh(CH2CHCHCH2)(Cp)* → Rh(CH2CHCHCH2)* + (Cp)*", "rev-vdW-DF2": [-0.59, 0.0, 12.3, 12.3, 12.3], "r²SCAN+rVV10": [-0.69, 0.0, 12.3, 12.3, 12.3], "optB88-vdW": [-0.6, 0.0, 12.5, 12.5, 12.4], "RPBE": [-0.5, 0.0, 12.6, 12.6, 12.5], "bonds_at_the_saddle": "Rh–C 2.68 Å", "log10_prefactor": 12.3}, {"step": "(Cp)* → cyclo[CCHCHCHCH]* + H*", "rev-vdW-DF2": [0.69, 1.13, 2.8, 4.7, 6.0], "r²SCAN+rVV10": [0.66, 1.16, 2.6, 4.5, 5.9], "optB88-vdW": [0.74, 1.19, 2.3, 4.2, 5.6], "RPBE": [0.74, 1.19, 2.3, 4.2, 5.6], "bonds_at_the_saddle": "C–H 1.71 Å", "log10_prefactor": 14.7}, {"step": "Rh(CH2CHCHCH2)* → Rh* + CH2CHCHCH2*", "rev-vdW-DF2": [0.13, 0.41, 8.3, 9.0, 9.4], "r²SCAN+rVV10": [0.11, 0.41, 8.3, 8.9, 9.4], "optB88-vdW": [0.14, 0.45, 7.9, 8.6, 9.1], "RPBE": [0.28, 0.66, 5.6, 6.7, 7.5], "bonds_at_the_saddle": "Rh–C 2.43 Å", "log10_prefactor": 12.5}, {"step": "cyclo[CCHCHCHCH]* → CHCHCHCHC*", "rev-vdW-DF2": [-0.57, 0.85, 4.3, 5.8, 6.9], "r²SCAN+rVV10": [-0.67, 0.87, 4.1, 5.6, 6.7], "optB88-vdW": [-0.51, 0.9, 3.8, 5.4, 6.5], "RPBE": [-0.5, 0.89, 3.9, 5.4, 6.6], "bonds_at_the_saddle": "C–C 1.98 Å", "log10_prefactor": 13.3}, {"step": "CHCHCHCHC* → CCHCHCHC* + H*", "rev-vdW-DF2": [-0.23, 0.39, 10.6, 11.1, 11.6], "r²SCAN+rVV10": [-0.3, 0.35, 11.0, 11.5, 11.9], "optB88-vdW": [-0.21, 0.42, 10.2, 10.8, 11.3], "RPBE": [-0.27, 0.37, 10.8, 11.3, 11.7], "bonds_at_the_saddle": "C–H 1.50 Å", "log10_prefactor": 14.5}, {"step": "CCHCHCHC* → CHCHCHC* + C*", "rev-vdW-DF2": [0.58, 1.68, -4.7, -1.6, 0.5], "r²SCAN+rVV10": [0.44, 1.68, -4.7, -1.7, 0.5], "optB88-vdW": [0.71, 1.69, -4.8, -1.8, 0.4], "RPBE": [0.76, 1.72, -5.2, -2.0, 0.2], "bonds_at_the_saddle": "C–C 2.31 Å", "log10_prefactor": 13.1}, {"step": "CHCHCHC* → CCHCHC* + H*", "rev-vdW-DF2": [-0.25, 0.33, 10.8, 11.2, 11.5], "r²SCAN+rVV10": [-0.31, 0.3, 11.0, 11.4, 11.7], "optB88-vdW": [-0.21, 0.38, 10.2, 10.7, 11.1], "RPBE": [-0.23, 0.36, 10.4, 10.9, 11.3], "bonds_at_the_saddle": "C–H 1.57 Å", "log10_prefactor": 14.1}, {"step": "CCHCHC* → CHCHC* + C*", "times": "36/11", "rev-vdW-DF2": [0.54, 1.53, -2.7, 0.0, 2.0], "r²SCAN+rVV10": [0.39, 1.54, -2.8, 0.0, 1.9], "optB88-vdW": [0.56, 1.56, -3.1, -0.3, 1.7], "RPBE": [0.59, 1.58, -3.3, -0.4, 1.6], "bonds_at_the_saddle": "C–C 2.08 Å", "log10_prefactor": 13.5}, {"step": "CHCHC* → CHC* + CH*", "times": "37/22", "rev-vdW-DF2": [-0.07, 1.14, 2.0, 4.1, 5.5], "r²SCAN+rVV10": [-0.16, 1.19, 1.5, 3.6, 5.1], "optB88-vdW": [0.0, 1.17, 1.7, 3.8, 5.2], "RPBE": [-0.01, 1.18, 1.6, 3.7, 5.2], "bonds_at_the_saddle": "C–C 2.00 Å", "log10_prefactor": 14.1}, {"step": "CHCHC* + CH* → CHCHCCH*", "times": "35/22", "rev-vdW-DF2": [0.13, 1.35, -1.2, 1.3, 3.0], "r²SCAN+rVV10": [0.24, 1.5, -2.8, 0.0, 1.9], "optB88-vdW": [0.07, 1.34, -1.1, 1.4, 3.1], "RPBE": [0.09, 1.33, -1.1, 1.4, 3.2], "bonds_at_the_saddle": "C–C 1.87 Å", "log10_prefactor": 13.1}, {"step": "CHC* → C2* + H*", "times": "37/22", "rev-vdW-DF2": [0.56, 1.32, 0.6, 2.9, 4.5], "r²SCAN+rVV10": [0.49, 1.31, 0.7, 2.9, 4.5], "optB88-vdW": [0.6, 1.36, 0.2, 2.6, 4.2], "RPBE": [0.59, 1.35, 0.3, 2.6, 4.2], "bonds_at_the_saddle": "C–H 1.63 Å", "log10_prefactor": 14.5}, {"step": "CH* → C* + H*", "times": "1/11", "rev-vdW-DF2": [0.28, 1.03, 3.5, 5.2, 6.4], "r²SCAN+rVV10": [0.17, 0.98, 3.9, 5.6, 6.8], "optB88-vdW": [0.35, 1.09, 2.8, 4.6, 5.9], "RPBE": [0.37, 1.1, 2.7, 4.5, 5.9], "bonds_at_the_saddle": "C–H 1.61 Å", "log10_prefactor": 14.2}, {"step": "CHCHCCH* + H* → CH2CCHCH*", "times": "35/22", "rev-vdW-DF2": [0.06, 0.59, 6.6, 7.8, 8.6], "r²SCAN+rVV10": [0.08, 0.63, 6.2, 7.4, 8.3], "optB88-vdW": [-0.01, 0.59, 6.6, 7.8, 8.6], "RPBE": [0.0, 0.58, 6.7, 7.8, 8.6], "bonds_at_the_saddle": "C–H 1.55 Å", "log10_prefactor": 13.0}, {"step": "CH2CCHCH* + H* → CH2CHCCH2*", "times": "35/22", "rev-vdW-DF2": [0.09, 0.55, 7.1, 8.2, 8.9], "r²SCAN+rVV10": [0.22, 0.6, 6.6, 7.8, 8.6], "optB88-vdW": [-0.02, 0.55, 7.1, 8.2, 8.9], "RPBE": [-0.04, 0.55, 7.1, 8.2, 8.9], "bonds_at_the_saddle": "C–H 1.58 Å", "log10_prefactor": 13.1}, {"step": "CH2CHCCH2* + H* → CH2CHCHCH2*", "times": "35/22", "rev-vdW-DF2": [0.04, 0.47, 7.9, 8.9, 9.5], "r²SCAN+rVV10": [0.06, 0.49, 7.6, 8.6, 9.3], "optB88-vdW": [-0.06, 0.47, 7.9, 8.8, 9.5], "RPBE": [-0.1, 0.48, 7.8, 8.7, 9.4], "bonds_at_the_saddle": "C–H 1.61 Å", "log10_prefactor": 13.0}, {"step": "CH2CHCHCH2* → CH2CHCHCH2(g)", "times": "57/22", "rev-vdW-DF2": [2.32, 2.32, -6.1, -2.0, 1.0], "r²SCAN+rVV10": [2.73, 2.73, -10.5, -5.5, -2.1], "optB88-vdW": [2.23, 2.23, -5.2, -1.1, 1.7], "RPBE": [0.99, 0.99, 8.0, 9.7, 10.9], "log10_prefactor": 18.4}, {"step": "2 C* → C2*", "times": "24/11", "rev-vdW-DF2": [0.73, 1.74, -5.2, -2.0, 0.2], "r²SCAN+rVV10": [0.9, 1.87, -6.6, -3.1, -0.7], "optB88-vdW": [0.69, 1.71, -4.9, -1.7, 0.5], "RPBE": [0.64, 1.68, -4.6, -1.5, 0.7], "bonds_at_the_saddle": "C–C 2.29 Å", "log10_prefactor": 13.3}, {"step": "Rh* → Rh(s)", "reaction_energy_eV": {"rev-vdW-DF2": -1.55, "r²SCAN+rVV10": -1.62, "optB88-vdW": -1.47, "RPBE": -1.36}}]}, {"dose": "(CH3)3CNH2", "sum": "5/11 (CH3)3CNH2(g) + 85/22 C2* → 25/11 CCHCHC* + 5/11 HCN(g)", "steps": [{"step": "(CH3)3CNH2(g) → (CH3)3CNH2*", "times": "5/11", "rev-vdW-DF2": [-1.44, 0.0, 5.0, 4.9, 4.9], "r²SCAN+rVV10": [-1.67, 0.0, 5.0, 4.9, 4.9], "optB88-vdW": [-1.51, 0.0, 5.0, 4.9, 4.9], "RPBE": [-0.32, 0.0, 3.5, 3.2, 2.9]}, {"step": "(CH3)3CNH2* → CH3C(CH2)(CH3)NH2* + H*", "times": "5/11", "rev-vdW-DF2": [-0.02, 0.64, 6.9, 7.9, 8.6], "r²SCAN+rVV10": [-0.12, 0.6, 7.3, 8.2, 8.9], "optB88-vdW": [0.07, 0.75, 5.7, 6.9, 7.7], "RPBE": [0.28, 0.92, 4.0, 5.5, 6.5], "bonds_at_the_saddle": "C–H 1.52 Å", "log10_prefactor": 13.5}, {"step": "CH3C(CH2)(CH3)NH2* → CH3C(CH)(CH3)NH2* + H*", "times": "5/11", "rev-vdW-DF2": [-0.26, 0.33, 10.4, 10.8, 11.2], "r²SCAN+rVV10": [-0.33, 0.29, 10.8, 11.2, 11.4], "optB88-vdW": [-0.15, 0.44, 9.2, 9.9, 10.3], "RPBE": [-0.12, 0.47, 8.9, 9.6, 10.1], "bonds_at_the_saddle": "C–H 1.57 Å", "log10_prefactor": 13.7}, {"step": "CH3C(CH)(CH3)NH2* → CH3C(C)(CH3)NH2* + H*", "times": "5/11", "rev-vdW-DF2": [-0.3, 0.32, 10.7, 11.2, 11.4], "r²SCAN+rVV10": [-0.38, 0.29, 11.0, 11.4, 11.7], "optB88-vdW": [-0.2, 0.39, 9.9, 10.5, 10.9], "RPBE": [-0.22, 0.41, 9.8, 10.4, 10.8], "bonds_at_the_saddle": "C–H 1.53 Å", "log10_prefactor": 14.0}, {"step": "CH3C(C)(CH3)NH2* → CH3C(C)CH3* + NH2*", "times": "5/11", "rev-vdW-DF2": [-0.24, 1.06, 4.6, 6.4, 7.7], "r²SCAN+rVV10": [-0.32, 1.16, 3.5, 5.5, 6.9], "optB88-vdW": [-0.25, 0.97, 5.5, 7.2, 8.3], "RPBE": [-0.17, 0.96, 5.6, 7.2, 8.4], "bonds_at_the_saddle": "C–N 2.56 Å", "log10_prefactor": 15.7}, {"step": "CH3C(C)CH3* → CH3C(C)CH2* + H*", "times": "5/11", "rev-vdW-DF2": [0.03, 0.7, 6.5, 7.6, 8.4], "r²SCAN+rVV10": [-0.02, 0.69, 6.7, 7.7, 8.5], "optB88-vdW": [0.11, 0.8, 5.5, 6.8, 7.7], "RPBE": [0.2, 0.86, 4.8, 6.2, 7.2], "bonds_at_the_saddle": "C–H 1.54 Å", "log10_prefactor": 13.8}, {"step": "CH3C(C)CH2* → CH3C(C)CH* + H*", "times": "5/11", "rev-vdW-DF2": [-0.02, 0.52, 8.8, 9.6, 10.2], "r²SCAN+rVV10": [-0.12, 0.47, 9.4, 10.1, 10.6], "optB88-vdW": [0.09, 0.63, 7.6, 8.6, 9.3], "RPBE": [0.07, 0.61, 7.9, 8.8, 9.5], "bonds_at_the_saddle": "C–H 1.58 Å", "log10_prefactor": 14.2}, {"step": "CH3C(C)CH* → CH3C(C)C* + H*", "times": "5/11", "rev-vdW-DF2": [0.2, 0.72, 6.6, 7.7, 8.5], "r²SCAN+rVV10": [0.15, 0.72, 6.7, 7.8, 8.6], "optB88-vdW": [0.28, 0.81, 5.7, 7.0, 7.9], "RPBE": [0.26, 0.8, 5.8, 7.1, 8.0], "bonds_at_the_saddle": "C–H 1.63 Å", "log10_prefactor": 14.1}, {"step": "CH3C(C)C* → CH3CC* + C*", "times": "5/11", "rev-vdW-DF2": [0.06, 1.07, 2.7, 4.6, 6.0], "r²SCAN+rVV10": [-0.09, 1.06, 2.7, 4.7, 6.0], "optB88-vdW": [0.11, 1.07, 2.7, 4.6, 6.0], "RPBE": [0.15, 1.09, 2.4, 4.4, 5.8], "bonds_at_the_saddle": "C–C 2.13 Å", "log10_prefactor": 14.0}, {"step": "CH3CC* → CH3C* + C*", "times": "5/11", "rev-vdW-DF2": [-0.58, 0.71, 5.2, 6.5, 7.4], "r²SCAN+rVV10": [-0.7, 0.67, 5.6, 6.8, 7.7], "optB88-vdW": [-0.57, 0.7, 5.3, 6.5, 7.4], "RPBE": [-0.54, 0.72, 5.1, 6.4, 7.3], "bonds_at_the_saddle": "C–C 2.32 Å", "log10_prefactor": 12.7}, {"step": "CH3C* → CH2C* + H*", "times": "5/11", "rev-vdW-DF2": [0.23, 0.87, 4.5, 5.9, 6.9], "r²SCAN+rVV10": [0.14, 0.82, 5.0, 6.4, 7.3], "optB88-vdW": [0.3, 0.96, 3.5, 5.1, 6.2], "RPBE": [0.42, 1.05, 2.5, 4.3, 5.5], "bonds_at_the_saddle": "C–H 1.61 Å", "log10_prefactor": 13.6}, {"step": "CH2C* → CHC* + H*", "times": "5/11", "rev-vdW-DF2": [0.33, 1.2, 2.2, 4.2, 5.6], "r²SCAN+rVV10": [0.25, 1.17, 2.6, 4.5, 5.8], "optB88-vdW": [0.46, 1.34, 0.8, 3.0, 4.6], "RPBE": [0.49, 1.34, 0.8, 3.0, 4.6], "bonds_at_the_saddle": "C–H 1.48 Å", "log10_prefactor": 14.8}, {"step": "C2* → 2 C*", "times": "45/22", "rev-vdW-DF2": [-0.73, 1.01, 2.3, 4.2, 5.5], "r²SCAN+rVV10": [-0.9, 0.97, 2.8, 4.5, 5.8], "optB88-vdW": [-0.69, 1.02, 2.2, 4.1, 5.4], "RPBE": [-0.64, 1.04, 2.0, 3.9, 5.2], "bonds_at_the_saddle": "C–C 2.29 Å", "log10_prefactor": 13.0}, {"step": "NH2* → NH* + H*", "times": "5/11", "rev-vdW-DF2": [-0.28, 0.91, 5.2, 6.6, 7.6], "r²SCAN+rVV10": [-0.34, 0.91, 5.1, 6.5, 7.6], "optB88-vdW": [-0.22, 0.98, 4.4, 6.0, 7.1], "RPBE": [-0.19, 1.01, 4.0, 5.7, 6.8], "bonds_at_the_saddle": "N–H 1.41 Å", "log10_prefactor": 14.6}, {"step": "NH* → H* + N*", "times": "5/11", "rev-vdW-DF2": [0.08, 1.17, 2.4, 4.3, 5.7], "r²SCAN+rVV10": [-0.01, 1.18, 2.2, 4.2, 5.6], "optB88-vdW": [0.15, 1.23, 1.8, 3.8, 5.3], "RPBE": [0.13, 1.2, 2.0, 4.0, 5.4], "bonds_at_the_saddle": "N–H 1.46 Å", "log10_prefactor": 14.6}, {"step": "C2* + H* → CHC*", "times": "20/11", "rev-vdW-DF2": [-0.56, 0.76, 5.5, 6.9, 7.9], "r²SCAN+rVV10": [-0.49, 0.82, 4.8, 6.4, 7.4], "optB88-vdW": [-0.6, 0.76, 5.5, 6.9, 7.9], "RPBE": [-0.59, 0.76, 5.5, 6.9, 7.9], "bonds_at_the_saddle": "C–H 1.63 Å", "log10_prefactor": 13.6}, {"step": "C* + H* → CH*", "times": "30/11", "rev-vdW-DF2": [-0.28, 0.74, 5.5, 6.9, 7.8], "r²SCAN+rVV10": [-0.17, 0.82, 4.7, 6.2, 7.3], "optB88-vdW": [-0.35, 0.74, 5.5, 6.9, 7.9], "RPBE": [-0.37, 0.73, 5.6, 7.0, 8.0], "bonds_at_the_saddle": "C–H 1.61 Å", "log10_prefactor": 13.4}, {"step": "CHC* + CH* → CHCHC*", "times": "25/11", "rev-vdW-DF2": [0.07, 1.21, 0.1, 2.3, 3.9], "r²SCAN+rVV10": [0.16, 1.35, -1.4, 1.2, 2.9], "optB88-vdW": [0.0, 1.17, 0.5, 2.7, 4.2], "RPBE": [0.01, 1.19, 0.3, 2.5, 4.1], "bonds_at_the_saddle": "C–C 2.00 Å", "log10_prefactor": 13.0}, {"step": "CHCHC* + C* → CCHCHC*", "times": "25/11", "rev-vdW-DF2": [-0.54, 0.99, 2.3, 4.2, 5.5], "r²SCAN+rVV10": [-0.39, 1.15, 0.7, 2.8, 4.3], "optB88-vdW": [-0.56, 1.0, 2.2, 4.1, 5.4], "RPBE": [-0.59, 0.99, 2.4, 4.2, 5.5], "bonds_at_the_saddle": "C–C 2.08 Å", "log10_prefactor": 12.9}, {"step": "CH* + N* → HCN*", "times": "5/11", "rev-vdW-DF2": [0.73, 1.59, -3.6, -0.6, 1.5], "r²SCAN+rVV10": [0.85, 1.72, -5.0, -1.8, 0.5], "optB88-vdW": [0.66, 1.6, -3.7, -0.7, 1.4], "RPBE": [0.63, 1.56, -3.2, -0.3, 1.7], "bonds_at_the_saddle": "C–N 1.80 Å", "log10_prefactor": 13.4}, {"step": "HCN* → HCN(g)", "times": "5/11", "rev-vdW-DF2": [1.53, 1.53, 0.9, 3.6, 5.5], "r²SCAN+rVV10": [1.79, 1.79, -1.9, 1.4, 3.6], "optB88-vdW": [1.42, 1.42, 2.1, 4.7, 6.4], "RPBE": [0.79, 0.79, 8.8, 10.2, 11.1], "log10_prefactor": 17.1}]}]}, "competing_reactions": {"fastest_steps_of_each_reactant_and_ligand": {"Rh(CH2CHCHCH2)(Cp)*": [{"step": "Rh(CH2CHCHCH2)(Cp)* → Rh(CH2CHCHCH2)* + (Cp)*", "values": "as above"}, {"step": "Rh(CH2CHCHCH2)(Cp)* → Rh(cyclo[CCHCHCHCH])(CH2CHCHCH2)* + H*", "rev-vdW-DF2": [-0.86, 0.54, 8.0, 8.8, 9.4], "r²SCAN+rVV10": [-1.03, 0.54, 7.9, 8.8, 9.3], "optB88-vdW": [-0.76, 0.58, 7.6, 8.4, 9.1], "RPBE": [-0.59, 0.69, 6.4, 7.4, 8.2], "bonds_at_the_saddle": "C–H 1.60 Å", "log10_prefactor": 13.5}, {"step": "Rh(CH2CHCHCH2)(Cp)* → Rh(CH2CHCHCH)(Cp)* + H*", "note": "Its top is the highest of several saddles.", "rev-vdW-DF2": [-0.66, 0.63, 7.7, 8.6, 9.2], "r²SCAN+rVV10": [-0.72, 0.57, 8.3, 9.0, 9.6], "optB88-vdW": [-0.61, 0.76, 6.3, 7.4, 8.1], "RPBE": [-0.7, 0.95, 4.3, 5.7, 6.7], "bonds_at_the_saddle": "C–H 1.59 Å", "log10_prefactor": 14.1}, {"step": "Rh(CH2CHCHCH2)(Cp)* → Rh(CH2CHCHCH2)Cp(g)", "rev-vdW-DF2": [2.83, 2.83, -12.5, -7.3, -3.7], "r²SCAN+rVV10": [3.29, 3.29, -17.4, -11.3, -7.1], "optB88-vdW": [2.8, 2.8, -12.2, -7.0, -3.4], "RPBE": [0.57, 0.57, 11.6, 12.6, 13.1], "log10_prefactor": 17.6}], "(CH3)3CNH2*": [{"step": "(CH3)3CNH2* → CH3C(CH2)(CH3)NH2* + H*", "values": "as above"}, {"step": "(CH3)3CNH2* → (CH3)3CNH2(g)", "rev-vdW-DF2": [1.44, 1.44, 2.5, 5.0, 6.7], "r²SCAN+rVV10": [1.67, 1.67, 0.0, 3.0, 5.0], "optB88-vdW": [1.51, 1.51, 1.7, 4.4, 6.2], "RPBE": [0.32, 0.32, 13.0, 13.1, 13.1], "log10_prefactor": 17.6}], "CH2CHCHCH2*": [{"step": "CH2CHCHCH2* → CH2CHCCH2* + H*", "rev-vdW-DF2": [-0.04, 0.43, 9.8, 10.3, 10.7], "r²SCAN+rVV10": [-0.06, 0.43, 9.8, 10.3, 10.7], "optB88-vdW": [0.06, 0.53, 8.7, 9.5, 10.0], "RPBE": [0.1, 0.58, 8.2, 9.0, 9.6], "bonds_at_the_saddle": "C–H 1.61 Å", "log10_prefactor": 14.1}, {"step": "CH2CHCHCH2* → CH2CHCHCH* + H*", "rev-vdW-DF2": [-0.11, 0.5, 8.8, 9.5, 10.0], "r²SCAN+rVV10": [-0.14, 0.5, 8.7, 9.4, 9.9], "optB88-vdW": [-0.01, 0.6, 7.7, 8.6, 9.2], "RPBE": [0.05, 0.65, 7.2, 8.1, 8.8], "bonds_at_the_saddle": "C–H 1.59 Å", "log10_prefactor": 13.8}, {"step": "CH2CHCHCH2* → CH2CHCHCH2(g)", "values": "as above"}], "(Cp)*": [{"step": "(Cp)* → cyclo[CCHCHCHCH]* + H*", "values": "as above"}, {"step": "(Cp)* → CHCHCHCHCH*", "rev-vdW-DF2": [0.36, 1.14, 1.6, 3.6, 5.0], "r²SCAN+rVV10": [0.31, 1.17, 1.3, 3.3, 4.8], "optB88-vdW": [0.44, 1.2, 0.9, 3.0, 4.5], "RPBE": [0.47, 1.23, 0.6, 2.8, 4.3], "bonds_at_the_saddle": "C–C 1.99 Å", "log10_prefactor": 13.6}]}, "the_precursor_alone": {"about": "One dose and purge of the precursor on the clean face at 400 °C, in rev-vdW-DF2's simulation.", "gases_given_off_less_taken_up_per_nm2": {"H2(g)": 5.2, "Rh(CH2CHCHCH2)Cp(g)": -1.8, "CpH(g)": 0.04, "CH2CHCHCH2(g)": 0.021}, "left_on_each_nm2": {"CCHCHCHC*": 1.8, "CCHCHC*": 1.7}, "one_of_its_routes": "Rh(CH2CHCHCH2)Cp(g) → Rh(s) + CCHCHCHC* + CCHCHC* + 3 H2(g)", "steps": [{"step": "Rh(CH2CHCHCH2)Cp(g) → Rh(CH2CHCHCH2)(Cp)*", "values": "as above"}, {"step": "Rh(CH2CHCHCH2)(Cp)* → Rh(CH2CHCHCH2)* + (Cp)*", "values": "as above"}, {"step": "(Cp)* → CHCHCHCHCH*", "values": "as above"}, {"step": "Rh(CH2CHCHCH2)* → Rh(CH2CHCHCH)* + H*", "rev-vdW-DF2": [-0.21, 0.44, 9.5, 10.0, 10.4], "r²SCAN+rVV10": [-0.3, 0.39, 10.0, 10.5, 10.8], "optB88-vdW": [-0.1, 0.59, 7.9, 8.7, 9.3], "RPBE": [0.11, 0.63, 7.4, 8.3, 8.9], "bonds_at_the_saddle": "C–H 1.60 Å", "log10_prefactor": 13.9}, {"step": "Rh(CH2CHCHCH)* → Rh* + CH2CHCHCH*", "rev-vdW-DF2": [0.23, 0.53, 7.6, 8.6, 9.2], "r²SCAN+rVV10": [0.28, 0.53, 7.5, 8.5, 9.2], "optB88-vdW": [0.24, 0.55, 7.3, 8.3, 9.0], "RPBE": [0.22, 0.6, 6.8, 7.9, 8.6], "bonds_at_the_saddle": "Rh–C 2.73 Å", "log10_prefactor": 13.2}, {"step": "CHCHCHCHCH* → CHCHCHCHC* + H*", "rev-vdW-DF2": [-0.25, 0.33, 10.6, 11.1, 11.4], "r²SCAN+rVV10": [-0.31, 0.31, 10.8, 11.2, 11.5], "optB88-vdW": [-0.2, 0.38, 10.0, 10.6, 11.0], "RPBE": [-0.22, 0.37, 10.2, 10.7, 11.1], "bonds_at_the_saddle": "C–H 1.57 Å", "log10_prefactor": 13.9}, {"step": "CHCHCHCHC* → CCHCHCHC* + H*", "values": "as above"}, {"step": "CH2CHCHCH* → CH2CHCHC* + H*", "rev-vdW-DF2": [-0.17, 0.39, 10.1, 10.7, 11.1], "r²SCAN+rVV10": [-0.27, 0.33, 10.7, 11.2, 11.5], "optB88-vdW": [-0.09, 0.47, 9.2, 9.9, 10.4], "RPBE": [-0.13, 0.43, 9.6, 10.2, 10.7], "bonds_at_the_saddle": "C–H 1.56 Å", "log10_prefactor": 14.1}, {"step": "CH2CHCHC* → CHCHCHC* + H*", "rev-vdW-DF2": [-0.03, 0.61, 7.8, 8.7, 9.3], "r²SCAN+rVV10": [-0.11, 0.59, 8.1, 8.9, 9.5], "optB88-vdW": [0.13, 0.73, 6.5, 7.6, 8.4], "RPBE": [0.15, 0.76, 6.3, 7.4, 8.2], "bonds_at_the_saddle": "C–H 1.62 Å", "log10_prefactor": 14.1}, {"step": "CHCHCHC* → CCHCHC* + H*", "values": "as above"}, {"step": "2 H* → H2*, with no saddle by assumption", "times": "3", "note": "Many starts of H2* fell apart as they relaxed on the learned potential PET-MAD, so the simulation lets it split and rejoin with no saddle, beside any path that has one. DFT didn't test that.", "reaction_energy_eV": {"rev-vdW-DF2": 0.57, "r²SCAN+rVV10": 0.62, "optB88-vdW": 0.53, "RPBE": 0.53}}, {"step": "H2* → H2(g)", "times": "3", "rev-vdW-DF2": [0.47, 0.47, 9.4, 10.2, 10.7], "r²SCAN+rVV10": [0.65, 0.65, 7.4, 8.6, 9.3], "optB88-vdW": [0.39, 0.39, 10.3, 10.9, 11.3], "RPBE": [0.22, 0.22, 12.0, 12.3, 12.6], "log10_prefactor": 14.3}, {"step": "Rh* → Rh(s)", "values": "as above"}]}, "by_thermodynamics": {"about": "Each reactant's most favourable overall reaction by itself or with the film, whatever its rate, among the calculated solids and this network's gases, by rev-vdW-DF2's free energy at 300 °C.", "Rh(CH2CHCHCH2)Cp": {"reaction": "Rh(CH2CHCHCH2)Cp(g) → Rh(s) + 25/4 C(s) + 11/4 CH4(g)", "electronic energy, and free energy at 200, 300 and 400 °C with each gas at 1 bar, in eV": {"rev-vdW-DF2": [-4.74, -5.7, -5.88, -6.05], "r²SCAN+rVV10": [-4.87, -5.83, -6.01, -6.18], "optB88-vdW": [-4.88, -5.84, -6.02, -6.19], "RPBE": [-3.77, -4.73, -4.91, -5.08]}, "agreement": "The functionals agree on the sign at 300 °C, where they differ by up to 1.11 eV, or 19% of its mean size."}, "(CH3)3CNH2": {"reaction": "(CH3)3CNH2(g) → 5/4 C(s) + 1/2 N2(g) + 11/4 CH4(g)", "electronic energy, and free energy at 200, 300 and 400 °C with each gas at 1 bar, in eV": {"rev-vdW-DF2": [-0.53, -2.19, -2.48, -2.77], "r²SCAN+rVV10": [-0.49, -2.15, -2.44, -2.73], "optB88-vdW": [-0.62, -2.29, -2.58, -2.87], "RPBE": [-0.92, -2.58, -2.88, -3.17]}, "agreement": "The functionals agree on the sign at 300 °C, where they differ by up to 0.44 eV, or 17% of its mean size."}}, "decomposition_in_the_gas": {"method": "Single points in Gaussian bases in our DFT code, on PBE0-D3(BJ) structures, for the single steps that a search with the learned potential OrbMol-v2 found likeliest. Saddles have transition-state theory's rates, and bonds that break without one a ceiling, from rejoining at every collision. The rates are for 10 Pa of the vapour in 100 Pa of N2, and are forward ones alone, so less is lost where the products rejoin. Surfaces, chains and routes of several steps aren't counted, and can be far faster. Against 5 measured rates of silanes' and aluminium alkyls' eliminations at high pressure, the rates were off by a mean factor of 18.1 in ωB97M-V, 19.8 in PBE0-D3(BJ) and 86.0 in r²SCAN-D4. As free-energy barriers, in ωB97M-V, 8 differences between them of over 0.2 eV (0.68 on average) were 29% off, and 100% had the right sign. So ωB97M-V missed our pass mark (tenfold, with differences under 50% off and 85% right in sign). No transition metal's rate was checked, nor the slowing at low pressure. These rates aren't in the simulation.", "Rh(CH2CHCHCH2)Cp": {"fastest_at_400_°C": "Rh(CH2CHCHCH2)Cp → RhCp + CH2CHCHCH2", "doubts": ["Some of these results are doubtful; see the notes after them."], "log10 of a ceiling on the calculated channels' forward rate per second at 200, 300 and 400 °C": {"ωB97M-V": [-13.3, -7.4, -3.3], "PBE0-D3(BJ)": [-15.5, -9.2, -4.9], "r²SCAN-D4": [-17.8, -11.2, -6.5], "ωB97M(2)": [-20.0, -13.0, -8.1], "CCSD(T)": [-18.4, -11.7, -6.9]}, "notes_on_the_results": {"doubts": ["The fastest channel, Rh(CH2CHCHCH2)Cp → RhCp + CH2CHCHCH2, needs a change of spin, so its real rate may be lower by many powers of ten.", "ωB97M-V's energy of Rh(CH2CHCHCH2)Cp → RhCp + CH2CHCHCH2 is 47 kJ/mol below CCSD(T)'s 361 (both electronic), so the main value is unsure."]}}, "(CH3)3CNH2": {"fastest_at_400_°C": "(CH3)3CNH2 → CH3C(CH3)NH2 + CH3", "log10 of a ceiling on the calculated channels' forward rate per second at 200, 300 and 400 °C": {"ωB97M-V": [-17.9, -11.6, -7.0], "PBE0-D3(BJ)": [-16.1, -9.9, -5.6], "r²SCAN-D4": [-13.8, -7.9, -3.9], "ωB97M(2)": [-18.6, -12.3, -7.6], "CCSD(T)": [-18.3, -11.8, -7.1]}}}}, "simulated_growth": {"about": "Simulated every 25 °C. Growth is the metal's atoms a nm² in the last cycle, and counts from 0.15. It's unlimited, as in chemical vapour deposition, if it's over 30 or if a dose of the precursor by itself still deposits over a quarter as much after 200 to 1,900 s of it, on the shared steps, which lack any traps or routes that this cycle's add. That deposit may then still be changing, by tenfold or more. What one reactant deposits otherwise is named at about that share, and etching is a net loss of the metal. Such rates assume an endless supply of gas. Self-limited growth needn't be saturated, since the cycle may clear the residues that stop a reactant by itself. A window is where growth is self-limited, the metal's share of the deposit is within 9 at.% of the film's, the precursor doesn't go on depositing with its residues, and no foreign solid is named. One is named only if it's favoured at the end of every dose (in unlimited growth, of the precursor's), among the elements and the incomplete set of compounds, nearly all binary, that were calculated. The face also has to hold over one atom a nm² of each of its foreign elements, even if only in whole ligands, so a solid may be favoured within a window too. Of several, the one that gains most for each of its atoms is named, though another may be more stable. All four functionals put every checked deposition from a halide, a carbonyl or RuO4 too far uphill, by about half of its enthalpy's mean size, so a lack of growth, or etching, may be false even where they agree.", "doubt": "As the precursor lands, a ligand already lets go of much of its hold on the metal, so its binding includes that, and its first barriers aren't those of the whole molecule. Whether a search finds such a form is partly chance, and can make similar precursors' binding differ by over 2 eV. The precursor's carbon has no sink in the model's main runs, so any that stays shuts the face, and limits the growth by assumption. A lack of deposition by the precursor alone, or a window's upper end, is therefore no sign that it's stable. In the other limit, if its carbon can also become graphite with no barrier, which may be too easy, the precursor alone first goes on depositing at 450 °C in rev-vdW-DF2. Only bare C atoms and chains become graphite, so any other fragments can jam the face, and delay that by over 100 K.", "rev-vdW-DF2": {"outcomes": {"50 to 500 °C": "no growth of Rh, with solid C favoured", "525 to 650 °C": "unlimited growth, with solid C favoured"}, "°C": [100, 150, 200, 250, 300, 350, 400], "Rh in a cycle": [0, 0, 0, 0, 0, 0, 0.0074], "Rh from the precursor alone, with no sink for its carbon": [0, 0, 0, 0, 0, 0, 0.0073], "Rh from the precursor alone, if its residues can form solids, and its carbon graphite, with no barrier": [0, 0, 0, 0, 0.0086, 0, 0], "C left in broken ligands by its first dose": [12, 13, 14, 15, 15, 16, 16], "at_400_°C_where_the_cycles_give_no_growth": {"left_on_each_nm2": {"CCHCHCHC*": 3.6, "CCHCHC*": 0.34}, "most_limiting_step": "C2H2* → C2H2(g), in the dose and purge of Rh(CH2CHCHCH2)Cp. Its barrier on the bare face is 2.86 eV. Made ten times faster both ways, it raises the growth a few cycles later from 0.0072 to 0.016, the most of 5 tried that pile up no residue. Over the last 20 of 200 more cycles the mean growth is 0.013 with that haste, and 0.0046 without."}}, "r²SCAN+rVV10": {"outcomes": {"50 to 525 °C": "no growth of Rh, with solid C favoured", "550 to 650 °C": "unlimited growth, with solid C favoured"}, "°C": [100, 150, 200, 250, 300, 350, 400], "Rh in a cycle": [0, 0, 0, 0, 0, 0, 0], "Rh from the precursor alone, with no sink for its carbon": [0, 0, 0, 0, 0, 0, 0], "Rh from the precursor alone, if its residues can form solids, and its carbon graphite, with no barrier": [0, 0, 0, 0, 0.011, 0, 0], "C left in broken ligands by its first dose": [15, 15, 15, 16, 17, 17, 18], "at_400_°C_where_the_cycles_give_no_growth": {"left_on_each_nm2": {"CCHCHCHC*": 3.8, "CCHCHC*": 0.22}, "most_limiting_step": "The face is still slowly filling with C, of which the doses remove less than they bring."}}, "optB88-vdW": {"outcomes": {"50 to 475 °C": "no growth of Rh, with solid C favoured", "500 to 650 °C": "unlimited growth, with solid C favoured"}, "°C": [100, 150, 200, 250, 300, 350, 400], "Rh in a cycle": [0, 0, 0, 0, 0, 0.0054, 0.011], "Rh from the precursor alone, with no sink for its carbon": [0.015, 0, 0, 0, 0, 0, 0.0091], "Rh from the precursor alone, if its residues can form solids, and its carbon graphite, with no barrier": [0.015, 0, 0, 0, 0.0079, 0, 0], "still_changing_in_the_last_cycle": "100 °C", "C left in broken ligands by its first dose": [7.2, 12, 13, 14, 14, 14, 14], "at_400_°C_where_the_cycles_give_no_growth": {"left_on_each_nm2": {"CCHCHCHC*": 3.6, "CCHCHC*": 0.29, "C2*": 0.12}, "most_limiting_step": "C2H2* → C2H2(g), in the dose and purge of (CH3)3CNH2. Its barrier on the bare face is 2.71 eV. Made ten times faster both ways, it raises the growth a few cycles later from 0.011 to 0.028, the most of 22 tried that pile up no residue. Over the last 20 of 200 more cycles the mean growth is 0.032 with that haste, and 0.011 without."}}, "RPBE": {"outcomes": {"50 to 650 °C": "no growth of Rh, with solid C favoured"}, "°C": [100, 150, 200, 250, 300, 350, 400], "Rh in a cycle": [0, 0, 0, 0, 0, 0, 0], "Rh from the precursor alone, with no sink for its carbon": [0, 0, 0, 0, 0, 0, 0], "Rh from the precursor alone, if its residues can form solids, and its carbon graphite, with no barrier": [0, 0, 0, 0.0086, 0, 0.059, 1.7], "C left in broken ligands by its first dose": [4.3, 8.5, 9.8, 11, 10, 8.9, 7.5], "at_400_°C_where_the_cycles_give_no_growth": {"left_on_each_nm2": {"C*": 3.1, "C2*": 1.3}}}, "rev-vdW-DF2, if every adsorbate crowds every other": {"50 to 500 °C": "no growth of Rh, with solid C favoured", "525 to 650 °C": "unlimited growth, with solid C favoured"}}, "one_simulated_cycle": {"about": "Cycle 100 of rev-vdW-DF2's simulation at 400 °C, on each nm². Only the largest amounts are given.", "doses": [{"dose": "Rh(CH2CHCHCH2)Cp", "gases_given_off_less_taken_up": {"C2H2(g)": 0.017, "Rh(CH2CHCHCH2)Cp(g)": -0.0074, "H2(g)": 0.0051}, "left_after_its_purge": {"CCHCHCHC*": 3.6, "CCHCHC*": 0.35}}, {"dose": "(CH3)3CNH2", "gases_given_off_less_taken_up": {"C2H2(g)": 0.013}, "left_after_its_purge": {"CCHCHCHC*": 3.6, "CCHCHC*": 0.34}}], "atoms_still_piling_up_in_each_cycle": {"C": 0.0074, "H": 0.0065}}, "simulated_window_up_to_400_°C": {"rev-vdW-DF2": "none", "r²SCAN+rVV10": "none", "optB88-vdW": "none", "RPBE": "none", "agreement": "No functional has one.", "rev-vdW-DF2, if every adsorbate crowds every other": "none"}}